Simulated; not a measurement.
{"formula": "Nd2Mo4O15", "space_group": "P-1", "property": "relaxed structure and formation energy", "method": {"name": "r²SCAN", "program": "our DFT code", "known_error": "On compounds of trivalent lanthanides with 4f in the core in our tests, it missed measured volumes by 1.5% and five formation enthalpies by 0.1 eV per atom on average. Its competing phases and elements may have used any of our builds. Put on one zero, their energies agreed within 0.13 meV per atom in nine of ten, but about one magnetic run in fifty ended in another state."}, "notes": ["A learned potential took the relaxation's first steps, and DFT finished it. No distortion of lower symmetry was looked for, except any that an order of spins or orbitals brings, so the crystal may be unstable against one.", "The hull is built from a list of measured and predicted phases of these elements, in the same method. Most of those were relaxed by a learned potential and then loosely by DFT, which in a few left the potential's cell as it was.", "A label such as Nd1 counts that element's sites, in the structure's order.", "The formation energy is relative to double hcp Nd, bcc Mo and O₂ molecules.", "Nd is calculated as trivalent, with its 4f electrons held in the core, so their moment and levels are left out. Its PAW file is pslibrary's, regenerated with an added f projector that was set by agreement with VASP.", "Holding 4f in the core leaves false steps in formation energy from one lanthanide to the next. In our tests against measurement, and relative to La₂O₃, the sesquioxides in plain r²SCAN are bound too weakly by 0.4 eV for each Pr, 0.25 for Nd and 0.1 for Sm, and too strongly by up to 0.1 for Tb to Er and 0.2 for Tm. Gd's and Lu's, with 4f in the valence, are 0.15 and 0.2 too weak on that scale. The steps are smaller in alloys. The energy above the hull mostly cancels these steps. A frozen 4f shell overstates the lanthanides' contraction. In our r²SCAN tests against measured cells, insulators' volumes were typically 2% too large with Pr or Nd and 1 to 2% too small with Dy to Tm, against 0.5% too large with Y, La or Lu.", "The gap in r²SCAN is usually too narrow, but the 4f levels that are left out, above all Pr's and Tb's, can really lie inside a wide gap, and make the real one narrower still."], "values": {"formation_energy_eV_per_atom": -2.587, "energy_above_hull_meV_per_atom": 0, "band_gap_eV": 2.85, "gap_is_direct": false, "least_direct_gap_eV": 2.88, "density_g_per_cm3": 4.55, "volume_Å3_per_atom": 15.85, "magnetic_order_without_4f_moments": "none", "dimensions_of_bonding": 3, "is_polar": false, "nearest_neighbours_Å": {"Mo–O": 1.72, "Nd–O": 2.35}, "neighbours": {"Nd1 and Nd3": "8 O at 2.35 to 2.75 Å", "Nd2": "8 O at 2.38 to 2.59 Å [1 more O at 3.44 Å]", "Mo1, Mo2, Mo4 and Mo5": "4 O at 1.75 to 1.80 Å [MoO₄ tetrahedron]", "Mo3": "6 O at 1.72 to 2.20 Å [MoO₆ octahedron, uneven bonds, angles 78 to 102°]", "Mo6": "5 O (4 at 1.75 to 1.83 and 1 at 2.34 Å)", "O1": "2 Mo at 1.87 Å (180° apart)", "O2, O3, O19, O22 and O23": "1 Mo at 1.77 to 1.82 Å and 2 Nd at 2.44 to 2.75 Å", "O4, O5, O6, O7, O8, O10, O11, O12, O14, O16, O17, O18 and O21": "1 Mo at 1.72 to 1.76 Å and 1 Nd at 2.35 to 2.48 Å", "O9, O13 and O15": "2 Mo (1 at 1.75 to 1.80 and 1 at 2.03 to 2.20 Å) (144 to 146° apart)", "O20": "2 Mo at 1.83 and 2.34 Å and 1 Nd at 2.46 Å"}, "shortest_distances_of_other_pairs_Å": {"Mo–Mo": 3.37, "Nd–Nd": 3.56, "Nd–Mo": 3.62}, "lowest_mixture_of_other_formulas": [{"formula": "Nd2Mo3O12", "space_group": "C2/c", "share_of_atoms": 0.809, "formation_energy_eV_per_atom": -2.709, "structure_is_from": "the Materials Project"}, {"formula": "MoO3", "space_group": "P2_1/c", "share_of_atoms": 0.191, "formation_energy_eV_per_atom": -2.069, "structure_is_from": "the Materials Project"}], "energy_above_that_mixture_meV_per_atom": -1}, "measured": ["Measured at an unlisted temperature: a = 9.499 Å, b = 11.009 Å, c = 11.566 Å, α = 104.14°, β = 109.84° and γ = 108.91° (Naruke and Yamase, Journal of Solid State Chemistry 173, 407, 2003; COD 1535931). The relaxed volume is 1.2% larger. In the measured cell, the relaxed fractional coordinates put every atom within 0.04 Å of its measured place.", "Measured: volume 15.67 Å³/atom (diffraction)."], "structure": {"cell": {"a": 9.526, "b": 11.062, "c": 11.606, "alpha": 104.23, "beta": 109.79, "gamma": 108.84}, "sites": [["Nd", "2i", 0.2178, 0.5574, 0.5916], ["Nd", "2i", 0.2328, 0.7212, 0.174], ["Nd", "2i", 0.3332, 0.1581, 0.7989], ["Mo", "2i", 0.0667, 0.3673, 0.2043], ["Mo", "2i", 0.0846, 0.81, 0.4466], ["Mo", "2i", 0.091, 0.0341, 0.1815], ["Mo", "2i", 0.2675, 0.4811, 0.922], ["Mo", "2i", 0.4152, 0.2756, 0.5184], ["Mo", "2i", 0.4688, 0.0657, 0.1312], ["O", "1a", 0, 0, 0], ["O", "2i", 0.0306, 0.4322, 0.3418], ["O", "2i", 0.0347, 0.6598, 0.487], ["O", "2i", 0.0585, 0.4232, 0.8922], ["O", "2i", 0.0872, 1.0016, 0.7994], ["O", "2i", 0.1013, 0.2004, 0.6671], ["O", "2i", 0.1112, 0.8826, 0.1675], ["O", "2i", 0.117, 0.7114, 0.9458], ["O", "2i", 0.1467, 0.2442, 0.2242], ["O", "2i", 0.1858, 0.9621, 0.5917], ["O", "2i", 0.2173, 0.5072, 0.2014], ["O", "2i", 0.2234, 0.8074, 0.3786], ["O", "2i", 0.2481, 0.12, 0.3795], ["O", "2i", 0.2883, 0.5131, 0.7861], ["O", "2i", 0.3259, 0.1134, 0.1678], ["O", "2i", 0.3342, 0.3552, 0.9489], ["O", "2i", 0.3398, 0.789, 0.7586], ["O", "2i", 0.3429, 0.4006, 0.5487], ["O", "2i", 0.3855, 0.6419, 0.0666], ["O", "2i", 0.4037, 0.0513, 0.9592], ["O", "2i", 0.4189, 0.6648, 0.5196], ["O", "2i", 0.4491, 0.9249, 0.1881], ["O", "2i", 0.474, 0.232, 0.6593]], "relaxed_in": "r²SCAN", "before_relaxation": {"source": "a measured one from the Crystallography Open Database", "space_group": "P-1", "cell": {"a": 9.499, "b": 11.009, "c": 11.566, "alpha": 104.14, "beta": 109.84, "gamma": 108.91}, "sites": [["Nd", "2i", 0.2185, 0.5569, 0.5913], ["Nd", "2i", 0.2332, 0.721, 0.1742], ["Nd", "2i", 0.3342, 0.1585, 0.799], ["Mo", "2i", 0.0674, 0.3664, 0.2037], ["Mo", "2i", 0.085, 0.8105, 0.4474], ["Mo", "2i", 0.0903, 0.0338, 0.1814], ["Mo", "2i", 0.2674, 0.4811, 0.922], ["Mo", "2i", 0.415, 0.2753, 0.5186], ["Mo", "2i", 0.4687, 0.0661, 0.1318], ["O", "1a", 0, 0, 0], ["O", "2i", 0.0321, 0.4321, 0.3416], ["O", "2i", 0.0337, 0.6579, 0.4859], ["O", "2i", 0.0577, 0.4233, 0.8921], ["O", "2i", 0.0869, 0.9999, 0.7988], ["O", "2i", 0.1005, 0.1975, 0.6648], ["O", "2i", 0.1083, 0.8815, 0.1673], ["O", "2i", 0.1164, 0.7142, 0.9466], ["O", "2i", 0.1499, 0.245, 0.2254], ["O", "2i", 0.1872, 0.9617, 0.5935], ["O", "2i", 0.2168, 0.5063, 0.2], ["O", "2i", 0.2225, 0.8078, 0.3777], ["O", "2i", 0.2475, 0.1181, 0.3804], ["O", "2i", 0.2895, 0.5125, 0.7859], ["O", "2i", 0.3264, 0.1129, 0.1688], ["O", "2i", 0.3333, 0.3537, 0.9492], ["O", "2i", 0.3395, 0.7884, 0.7592], ["O", "2i", 0.3432, 0.401, 0.5503], ["O", "2i", 0.3858, 0.643, 0.0663], ["O", "2i", 0.4029, 0.0516, 0.959], ["O", "2i", 0.4189, 0.6656, 0.5196], ["O", "2i", 0.4477, 0.9238, 0.1877], ["O", "2i", 0.475, 0.2314, 0.6593]]}}, "notes_on_the_results": {"notes": ["Through their 8 O, Nd1 and Nd2 each share a face with 1 Nd, and corners with 8 Mo. Through its 8 O, Nd3 shares a face with 1 Nd, an edge with 1 Mo, and corners with 7 Mo. Through its 4 to 6 O, each Mo shares edges with 0 to 1 Nd and 0 to 1 Mo, and corners with 2 to 5 Nd and 0 to 4 Mo (Mo–O–Mo 144 to 180°).", "The MoO₃ in the mixture lies 28 meV per atom below a measured form, which is in space group Pnma (COD 9014987).", "Another structure of this formula, a measured one (COD 2228589) in space group P-1 too but with its atoms arranged differently, lies 11 meV per atom above the crystal.", "The relaxed crystal is itself among the listed phases, one from the Materials Project, and the Materials Project or the COD lists a sample in its space group.", "No moments survive from a start with parallel spins.", "The band gap is indirect, from the zone-boundary point k = (0, 0, 0.5) to the zone-boundary point k = (0.5, −0.5, 0). The least direct gap lies at Γ. Here k is in the reciprocal axes of the conventional cell."]}, "run_times": {"relaxation_and_ground_state": ["The learned potential PET-OMat, first guess at the structure, which DFT may not use (63 atoms): 39 s on 4 vCPUs (AMD EPYC).", "Our DFT code, r²SCAN single point (63 atoms, 12 k-points, spin-polarised): 18 s on 16 vCPUs (AMD EPYC).", "Our DFT code, r²SCAN single point (63 atoms, 45 k-points): 2.4 min on 4 vCPUs (Intel Xeon 6975P-C).", "Our DFT code, r²SCAN relaxation (63 atoms, 12 k-points, 8 steps): 31 s on 16 vCPUs (AMD EPYC).", "Our DFT code, r²SCAN single point with band energies, 2 runs (63 atoms, 12 k-points, bands at 38 k-points): 39 to 52 s each on 16 vCPUs (AMD EPYC).", "Together these used 50 vCPU-minutes."]}}